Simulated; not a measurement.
{"formula": "La2CoZnN", "space_group": "P4/mmm", "property": "magnetic ground state among collinear orders", "method": {"name": "r²SCAN", "program": "dft", "known_error": "On metals of V to Ni other than oxides and halides in our tests, it told rightly whether a magnet has a net moment or is an antiferromagnet in 82 of 96, made strong magnets' net moments 14% too large on average, and gave moments to 13 of 22 that have no magnetic order. Its competing phases and elements may have used any of our builds. Put on one zero, their energies agreed within 0.13 meV per atom in nine of ten, but about one magnetic run in fifty ended in another state."}, "notes": ["The moments are spins alone, and a site's is that within a sphere whose radius is about 0.4 of its atom's shortest bond.", "Moments that are too large can reverse the polarisation's sign, as they do in iron.", "In our tests r²SCAN made most magnetic metals' net moments too large, a few by over half. A weak moment can be several times too large, and even a large one may not be real.", "r²SCAN puts the magnetic metals Cr, Fe and Co too low in energy beside many of their compounds, so this crystal's energy above the hull may be too high."], "caution": "Some of these results are doubtful; see the notes after them.", "structure": {"cell": {"a": 5.272, "c": 3.672}, "sites": [["La", "2e", 0, 0.5, 0.5], ["Co", "1a", 0, 0, 0], ["Zn", "1c", 0.5, 0.5, 0], ["N", "1b", 0, 0, 0.5]], "relaxed_in": "r²SCAN", "starting_structure": "a calculated one from the Alexandria database"}, "values": {"magnetic_order": "ferromagnetic", "kind_of_order_is_decided_in_this_method": true, "net_moment_μB_per_formula_unit": 1.64, "magnetisation_T": 0.19, "site_moments_μB": {"Co": 1.57, "Zn": 0.05, "N": 0.16}, "spin_polarisation_at_fermi_level_percent": -11, "list_of_orders": [{"order": "parallel spins", "energy_meV_per_magnetic_atom": 0}, {"order": "spins opposed in none of the Co–Co pairs at 3.67 Å and 1/4 at 5.27 Å", "energy_meV_per_magnetic_atom": 2.0}, {"order": "spins opposed in none of the Co–Co pairs at 3.67 Å and half at 5.27 Å", "energy_meV_per_magnetic_atom": 14.3}, {"order": "spins opposed in none of the Co–Co pairs at 3.67 Å and all at 5.27 Å", "energy_meV_per_magnetic_atom": 54}, {"order": "spins opposed in all of the Co–Co pairs at 3.67 Å and all at 5.27 Å", "energy_meV_per_magnetic_atom": 120}]}, "ground_state": {"method": "r²SCAN", "program": "dft", "energy_above_hull_meV_per_atom": 111}, "notes_on_the_results": {"notes": ["By their coarse meshes of k-points, the list's energies can be several meV off.", "The polarisation is averaged over about 0.1 eV, and is negative since it favours the minority spin.", "The pairs that N bridges at over 140° are Co–N–Co at 3.67 Å (180°).", "This is the lowest state found from ten collinear starts. The list's distances and energies, per Co, are from rougher runs with fewer k-points, on the structure relaxed from parallel spins. With the two compared states relaxed and with the full k-points, the best other state of short period (spins opposed in none of the pairs at 3.67 Å and half at 5.27 Å) lies 15.4 meV per Co higher. An order that turns over less often, as with two layers up and two down, or unevenly, as with one spin in four, lies closer to parallel spins, at +10.8 meV per Co with the full k-points, but isn't counted as the best other state. The list leaves out further states, from +82 up."]}}